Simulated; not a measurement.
{"formula": "SbAsSe3", "space_group": "Pnma", "property": "a calculation that gave no result", "of": {"calculation": "the electrons' response", "settings": {"functional": "hse06"}}, "method": {"name": "the electrons' response in HSE06, for the crystal as relaxed in r²SCAN+rVV10", "program": "dft"}, "notes": ["The remaining notes are on the crystal's structure and ground state.", "Without spin–orbit coupling, a narrow gap in r²SCAN+rVV10 of a compound of Sb, Te, Hg or Tl can be too wide as well as too narrow."], "structure": {"cell": {"a": 9.62, "b": 3.873, "c": 13.865}, "sites": [["Sb", "4c", 0.0292, 0.25, 0.1361], ["As", "4c", 0.147, 0.25, 0.5549], ["Se", "4c", 0.1656, 0.25, 0.9725], ["Se", "4c", 0.2992, 0.25, 0.71], ["Se", "4c", 0.5021, 0.25, 0.1199]], "relaxed_in": "r²SCAN+rVV10", "starting_structure": "a calculated one from the Alexandria database"}, "ground_state": {"method": "r²SCAN+rVV10", "program": "dft", "energy_above_hull_meV_per_atom": 14, "magnetic_order": "none"}, "notes_on_the_results": {"notes": ["It was stopped before it finished."]}, "run_times": {"this_calculation": ["HSE06 single point (20 atoms, 20 k-points): 4.2 min on 16 vCPUs (Intel Xeon).", "HSE06 DFPT permittivity and Born charges with their ground state, unfinished (20 atoms, 20 k-points): 5.0 h on 16 vCPUs (AMD EPYC).", "Together these used 81 vCPU-hours."]}}